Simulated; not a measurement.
{"formula": "K2Ag2ZrS4", "space_group": "C222", "property": "effective masses", "method": {"name": "r²SCAN+rVV10 without spin–orbit coupling or phonons, as the bare bands' conductivity masses, averaged over each edge's carriers at 300 K", "program": "The DFT code and BoltzTraP2 26.3.1", "known_error": "In our tests against HSE06 with spin–orbit coupling, r²SCAN's mean masses were 8% off for the electrons of 12 semiconductors and 13% off for the holes of nine, which were mostly too light."}, "notes": ["A carrier's mass is the harmonic mean over directions.", "The distance to the next band is the least at one k-point, among the states within 0.1 eV of the edge.", "Coordinates of k are in the reciprocal axes of the conventional cell.", "The remaining notes are on the crystal's structure and ground state.", "r²SCAN+rVV10 puts Cu's and Ag's filled d levels too high, so such a compound's gap is typically 0.6 to 1.1 eV too narrow, and can close."], "structure": {"cell": {"a": 5.973, "b": 13.076, "c": 5.954}, "sites": [["K", "4k", 0.25, 0.25, 0.2646], ["Ag", "2a", 0, 0, 0], ["Ag", "2c", 0.5, 0, 0.5], ["Zr", "2b", 0, 0.5, 0], ["S", "8l", 0.2302, 0.3887, 0.7697]], "relaxed_in": "r²SCAN+rVV10", "starting_structure": "a calculated one, made by putting other elements into a structure from the Materials Project or the Crystallography Open Database and relaxing it with the learned potential PET-OMat"}, "values": {"electron_mass_mₑ": 0.46, "electron_masses_by_direction_mₑ": {"along a": 0.43, "along b": 0.43, "along c": 0.53}, "electron_density_of_states_mass_mₑ": 0.44, "effective_density_of_conduction_states_at_300_K_per_cm3": 7.4e+18, "conduction_bottom_at": "Γ", "distance_to_the_next_conduction_band_eV": 0.69, "hole_mass_mₑ": 0.94, "hole_masses_by_direction_mₑ": {"along a": 0.62, "along c": 0.68, "along b": 8.9}, "hole_density_of_states_mass_mₑ": 2.6, "effective_density_of_valence_states_at_300_K_per_cm3": 1.1e+20, "valence_top_at": "zone-boundary point k = (0.5, 0.5, 0.5)", "distance_to_the_next_valence_band_eV": 0.2}, "ground_state": {"method": "r²SCAN+rVV10", "program": "dft", "energy_above_hull_meV_per_atom": 49, "magnetic_order": "none"}, "run_times": {"this_property": ["r²SCAN+rVV10 single point with band energies, 3 runs (9 atoms, 36 k-points): from 10 s (bands at 1 k-point) to 31 s (bands at 58 k-points) on 4 vCPUs (Intel Xeon), summing to 59 s.", "r²SCAN+rVV10 single point with band energies, 4 runs (9 atoms, 36 k-points): from 20 s to 25 s (both of those: bands at 320 k-points) on 16 vCPUs (Intel Xeon), summing to 90 s.", "BoltzTraP2, band interpolation and Boltzmann transport (9 atoms, 4 bands, 558 irreducible k-points): 22 s on 4 vCPUs (AMD EPYC).", "Together these used 29 vCPU-minutes."]}}